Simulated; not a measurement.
{"formula": "TeO2", "space_group": "Ima2", "property": "electronic permittivity and Born charges", "method": {"name": "HSE06 perturbation theory, with the ions held, on the structure from r²SCAN", "program": "dft", "known_error": "In our tests of HSE06 on 19 crystals without moments, the electronic permittivity was typically 2% from the measured one, and at worst 35% too low."}, "notes": ["The indices and the reflectance, at normal incidence, hold well below the gap and above the vibrations, and the polarisability is by Clausius and Mossotti's relation. A single permittivity is a mean over directions, and the single index and the reflectance follow from the mean electronic permittivity. The principal indices are listed lowest first, and the birefringence is their spread.", "Tensors have x along a and y in the plane of a and b, and a Born tensor is that of the atom at its site's listed position, with a row for each direction of the field. An element's sites are numbered in the structure's order.", "The structure's stability wasn't tested in HSE06.", "The values leave out spin–orbit coupling.", "The remaining notes are on the crystal's structure and ground state.", "The gap in r²SCAN is typically 20 to 30% too narrow, by our tests.", "With spin–orbit coupling a gap in r²SCAN is usually too narrow, so it needn't be nearer the real one than the gap without."], "values": {"electronic_permittivity": 4.23, "refractive_index": 2.06, "principal_refractive_indices": [1.854, 2.099, 2.202], "birefringence": 0.348, "reflectance_below_the_gap": 0.12, "electronic_polarisability_Å3_per_formula_unit": 6.28, "electronic_permittivity_tensor": [[4.85, 0, 0], [0, 4.4, 0], [0, 0, 3.44]], "born_charges_e": [{"site": "Te1", "mean": 3.4, "tensor": [[3.81, 0, 0], [0, 3.9, -1.0], [0, -0.13, 2.49]]}, {"site": "Te2", "mean": 5.76, "tensor": [[7.3, 0, 0], [0, 5.84, -0.76], [0, -1.18, 4.14]]}, {"site": "O1", "mean": -2.13, "tensor": [[-0.85, 0, 0], [0, -4.26, 1.34], [0, 0.27, -1.29]]}, {"site": "O2", "mean": -2.38, "tensor": [[-1.09, 0, 0], [0, -3.32, -0.95], [0, -1.42, -2.73]]}, {"site": "O3", "mean": -2.32, "tensor": [[-4.59, 0.01, -1.54], [0.68, -1.08, 0.49], [-0.28, 0.06, -1.3]]}]}, "measured": ["Measured on TeO2 (alpha, tetragonal paratellurite, P41212): electronic permittivity 5.38 (single crystal, along c, 300 K, FT-IR reflectance).", "Measured on TeO2 (P41212): refractive index 2.26 (at 633 nm).", "Measured on TeO2 (phase not stated): refractive index 2.35 (visible).", "Measured on TeO2 (P41212): refractive index 2.35.", "Measured on TeO2 (tellurite, Pbca): size of the birefringence 0.35 (single crystal, at 671 nm)."], "structure": {"cell": {"a": 6.885, "b": 13.096, "c": 4.502}, "sites": [["Te", "4b", 0.25, 0.127, 0], ["Te", "4b", 0.25, 0.6437, 0.2071], ["O", "4b", 0.25, 0.5146, 0.517], ["O", "4b", 0.25, 0.7048, 0.5908], ["O", "8c", 0.0556, 0.148, 0.7104]], "relaxed_in": "r²SCAN", "starting_structure": "a calculated one from the Alexandria database"}, "ground_state": {"method": "r²SCAN", "program": "dft", "energy_above_hull_meV_per_atom": 35, "magnetic_order": "none"}, "notes_on_the_results": {"notes": ["The field's first k-mesh was too coarse, so HSE06's response is from a finer one.", "The remaining notes are on the crystal's structure and ground state.", "The crystal lies 35 meV per atom above another structure of this formula, a measured one (COD 1520934) in space group P2_12_12_1.", "Another structure of this formula, a measured one (COD 1530871) in space group P4_32_12, lies 34 meV per atom below the crystal."]}, "run_times": {"this_property": ["HSE06 single point (12 atoms, 16 k-points): 10 s on 16 vCPUs (AMD EPYC).", "HSE06 DFPT permittivity and Born charges with their ground state, 2 runs (12 atoms): 5.7 min (16 k-points) and 12 min (48 k-points) on 16 vCPUs (AMD EPYC).", "Together these used 4.8 vCPU-hours."]}}